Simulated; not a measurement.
{"formula": "Ta2O5", "space_group": "C2/c", "property": "a dopant's or impurity's charge states, levels and formation energy", "of": {"defect": "interstitial Mo"}, "series": ["Guests between the atoms in Ta2O5 (C2/c)", "Mo between the atoms in different crystals"], "results": {"r²SCAN": {"method": {"name": "r²SCAN supercell at one k-point, searched from several starting structures in PBEsol, with more supplied afterwards, corrected for its size, and set against HSE06's band edges, with the energies of the states that are stable or nearly so from a larger supercell of 168 atoms", "program": "VASP 6.6.1 for the supercells and the alignment of the band edges, and our DFT code for the host's permittivities, gap in HSE06 and competing phases, with our own scripts for the search, the relaxations and the size correction", "known_error": "As it's run here, against 10 measured levels of interstitials (all in Si or Ge), this method was 0.08 eV off on average, or 7% of the gap (18% at worst), where guessing mid-gap is 27% off. Any that it didn't find in the gap (2) count as at its edge. That passed our mark. As it's run here, against 33 measured levels of 4d and 5d metals on a site (21 in Si or Ge), this method was 0.18 eV off on average, or 14% of the gap (35% at worst), and mostly too high, where guessing mid-gap is 26% off. Any that it didn't find in the gap (5) count as at its edge. That passed our mark. The tests of the method as it's run here weren't blind: the calculation, and our rules for which values count, were refined after results on those cases had been seen, though nothing was fitted to them. Formation energies were checked only for 8 interstitial 3d metals in Si, and were 0.43 eV (16%) from measured ones on average, and mostly too low.", "formation_energies": "They are VASP's, all lowered by 0.19 eV, which is our DFT code's difference from it on single points at a charge of +6, each with its own elements. That is because VASP's PAW files here are lighter. At a charge of 0 the shifted energy still lies about 0.16 eV below our DFT code's."}, "values": {"host_band_gap_in_HSE06_eV": 4.74, "stable_charges": [6, 4, 3, 2, 1, 0], "further_charges_may_be_stable": true, "transition_levels": [{"charges": "+6/+4", "above_valence_band_eV": 2.45, "below_conduction_band_eV": 2.29}, {"charges": "+4/+3", "above_valence_band_eV": 2.64, "below_conduction_band_eV": 2.1}, {"charges": "+3/+2", "above_valence_band_eV": 3.29, "below_conduction_band_eV": 1.45}, {"charges": "+2/+1", "above_valence_band_eV": 3.35, "below_conduction_band_eV": 1.39}, {"charges": "+1/0", "above_valence_band_eV": 3.63, "below_conduction_band_eV": 1.11}], "formation_energy_with_fermi_level_at_valence_band_top_eV": {"+6": -15.82, "+5": -13.24, "+4": -10.92, "+3": -8.28, "+2": -4.98, "+1": -1.63, "0": 2.0}, "formation_energy_with_fermi_level_in_mid_gap_eV": -1.6, "growth_for_these_energies": {"favours_the_defect": "most", "chemical_potentials_from_elements_at_0_K_eV": {"Mo": 0.0}, "in_equilibrium_with": ["elemental Mo"]}, "unpaired_electrons": {"+6": 0, "+4": 2, "+3": 3, "+2": 2, "+1": 1, "0": 0}, "capture_of_a_carrier": {"charge_before": 5, "captures": "electron", "zero_phonon_line_eV": 2.42, "relaxation_energy_eV": 1.01, "mean_phonon_energy_meV": 69, "huang_rhys_factor": 14.7, "classical_barrier_to_nonradiative_capture_eV": 0.49, "emission_peak_if_radiative_eV": 1.41, "emission_width_at_300_K_eV": 0.66}}, "bader_charges": {"method": "Bader's partition of r²SCAN's density in our DFT code, on VASP's structures and spins, in units of e. They are usually much smaller than formal charges.", "by_the_cell's_charge": {"+6": {"guest": 2.93, "nearest_neighbours": [{"element": "O", "count": 5, "mean_charge": -1.1, "in_the_perfect_crystal": -1.25}]}, "+4": {"guest": 2.31, "nearest_neighbours": [{"element": "O", "count": 6, "mean_charge": -1.22, "in_the_perfect_crystal": -1.19}]}, "+3": {"guest": 1.99, "nearest_neighbours": [{"element": "O", "count": 6, "mean_charge": -1.24, "in_the_perfect_crystal": -1.19}]}, "+2": {"guest": 1.76, "nearest_neighbours": [{"element": "O", "count": 6, "mean_charge": -1.24, "in_the_perfect_crystal": -1.19}]}, "+1": {"guest": 1.53, "nearest_neighbours": [{"element": "O", "count": 6, "mean_charge": -1.24, "in_the_perfect_crystal": -1.19}]}, "0": {"guest": 1.31, "nearest_neighbours": [{"element": "O", "count": 6, "mean_charge": -1.24, "in_the_perfect_crystal": -1.19}]}}}, "second_code": {"method": "Our DFT code repeated the stable states in r²SCAN as single points on VASP's structures and spins, with its own PAW files and its own energies of the elements. It then searched each for a lower electronic state, with the spin free and the atoms held. The structures, the band edges, any change in a larger supercell and any hydrogen-like estimate are taken from the first calculation, so those aren't checked.", "levels_above_valence_band": {"(+6/+4)": {"VASP_eV": 2.45, "dft_eV": 2.47, "difference_as_percent_of_the_gap": 0.4}, "(+4/+3)": {"VASP_eV": 2.64, "dft_eV": 2.65, "difference_as_percent_of_the_gap": 0.3}, "(+3/+2)": {"VASP_eV": 3.29, "dft_eV": 3.33, "difference_as_percent_of_the_gap": 0.7}, "(+2/+1)": {"VASP_eV": 3.35, "dft_eV": 3.39, "difference_as_percent_of_the_gap": 0.8}, "(+1/0)": {"VASP_eV": 3.63, "dft_eV": 3.66, "difference_as_percent_of_the_gap": 0.8}}, "formation_energy_from_the_elements_in_mid_gap": {"dft_eV": -1.6, "difference_as_percent": -13.7}, "search_by_charge": {"+6": "It found no state more than 0.05 eV lower.", "+4": "It found no state more than 0.05 eV lower.", "+3": "It found no state more than 0.05 eV lower.", "+2": "It found no state more than 0.05 eV lower.", "+1": "It found no state more than 0.05 eV lower.", "0": "It found no state more than 0.05 eV lower."}}, "g0w0": {"method": "Our DFT code ran G₀W₀ from r²SCAN, without spin–orbit coupling, on the host's own cell, with a k-mesh of 3×3×3, and on the defect's closed shells, with the supercell's 70 sites and one k-point. A closed shell's quasiparticle gives the level with the atoms held, and our own code corrects that for the cell's size, taking its charge as a point. VASP's energy of the relaxation that follows is added where an electron leaves, and subtracted where one arrives. A level that takes several electrons at once is the mean of its steps. These levels weren't converged in the cell's size or checked against measurements, and a d or f level can depend strongly on the functional from which G₀W₀ starts.", "host's_gap_eV": 4.9, "levels": {"(+1/0)": {"r²SCAN's_level_as_percent_of_HSE06's_gap": 76, "G₀W₀'s_level_above_its_valence_band_eV": 3.6, "as_percent_of_its_gap": 73, "steps": [{"from_charge": 0, "to_charge": 1, "G₀W₀'s_level_with_the_atoms_held_eV": 2.82, "r²SCAN's_relaxation_energy_in_the_first_supercell_eV": 0.78}]}}}}, "HSE06": {"method": {"name": "HSE06 supercell at one k-point, with the atoms relaxed from where r²SCAN left them after a search in PBEsol, and from the structures that were supplied afterwards, and corrected for its size, with r²SCAN's changes of energy in a larger supercell of 168 atoms", "program": "Our DFT code, after the semilocal runs in VASP 6.6.1, with our own scripts for the search, the relaxations and the size correction", "known_error": "As it's run here, against 9 measured levels of interstitials (all in Si or Ge), this method was 0.13 eV off on average, or 12% of the gap (28% at worst), where guessing mid-gap is 26% off. Any that it didn't find in the gap (2) count as at its edge. That missed our pass mark, since it lacked over a fifth of the levels. It gave no value for 1 more. As it's run here, against 33 measured levels of 4d and 5d metals on a site (21 in Si or Ge), this method was 0.12 eV off on average, or 10% of the gap (32% at worst), and mostly too high, where guessing mid-gap is 26% off. Any that it didn't find in the gap (6) count as at its edge. That passed our mark. The tests of the method as it's run here weren't blind: the calculation, and our rules for which values count, were refined after results on those cases had been seen, though nothing was fitted to them."}, "values": {"host_band_gap_eV": 4.75, "stable_charges": [6, 4, 3, 2, 1, 0], "further_charges_may_be_stable": true, "transition_levels": [{"charges": "+6/+4", "above_valence_band_eV": 2.37, "below_conduction_band_eV": 2.38}, {"charges": "+4/+3", "above_valence_band_eV": 2.65, "below_conduction_band_eV": 2.1}, {"charges": "+3/+2", "above_valence_band_eV": 3.44, "below_conduction_band_eV": 1.31}, {"charges": "+2/+1", "above_valence_band_eV": 3.48, "below_conduction_band_eV": 1.27}, {"charges": "+1/0", "above_valence_band_eV": 3.76, "below_conduction_band_eV": 0.99}]}}, "DD-RSH-CAM": {"method": {"name": "DD-RSH-CAM supercell at one k-point, with the atoms relaxed from where r²SCAN left them after a search in PBEsol, and from the structures that were supplied afterwards, and corrected for its size, with r²SCAN's changes of energy in a larger supercell of 168 atoms", "program": "Our DFT code, after the semilocal runs in VASP 6.6.1, with our own scripts for the search, the relaxations and the size correction", "known_error": "As it's run here, against 9 measured levels of interstitials (all in Si or Ge), this method was 0.23 eV off on average, or 20% of the gap (54% at worst), and mostly too high, where guessing mid-gap is 26% off. Any that it didn't find in the gap (2) count as at its edge. That missed our pass mark, since it lacked over a fifth of the levels. It gave no value for 1 more. As it's run here, against 31 measured levels of 4d and 5d metals on a site (21 in Si or Ge), this method was 0.17 eV off on average, or 13% of the gap (32% at worst), and mostly too high, where guessing mid-gap is 25% off. Any that it didn't find in the gap (6) count as at its edge. That passed our mark. It gave no value for 2 more. The tests of the method as it's run here weren't blind: the calculation, and our rules for which values count, were refined after results on those cases had been seen, though nothing was fitted to them."}, "values": {"host_band_gap_eV": 5.64, "stable_charges": [6, 4, 3, 2, 1, 0], "further_charges_may_be_stable": true, "transition_levels": [{"charges": "+6/+4", "above_valence_band_eV": 2.78, "below_conduction_band_eV": 2.87}, {"charges": "+4/+3", "above_valence_band_eV": 3.1, "below_conduction_band_eV": 2.55}, {"charges": "+3/+2", "above_valence_band_eV": 4.24, "below_conduction_band_eV": 1.41}, {"charges": "+2/+1", "above_valence_band_eV": 4.25, "below_conduction_band_eV": 1.39}, {"charges": "+1/0", "above_valence_band_eV": 4.5, "below_conduction_band_eV": 1.14}]}}}, "formation_energy_from_the_elements_in_mid_gap": {"about": "The guest comes from its element at 0 K, and any atom that it replaces returns to its own, so no compound limits their chemical potentials. The Fermi level is in the middle of HSE06's gap, and each method has its own lowest charge there. The elements have r²SCAN's structures and magnetic orders in each method, but for weak moments and moves worth under 0.05 eV, and any change that r²SCAN found in a larger supercell is added in each. Unless it's noted otherwise, the r²SCAN and rev-vdW-DF2 values are VASP's, shifted by our DFT code's difference from it on single points in r²SCAN. The HSE06 value comes from the same code and supercells as its levels, with no dispersion forces. The rev-vdW-DF2 value comes from single points in VASP on r²SCAN's structures and spins, at each charge within 0.5 eV of the lowest in r²SCAN. HSE06's and rev-vdW-DF2's formation energies haven't been checked against measurements. The charge in mid-gap is +6 in r²SCAN, +4 in HSE06, +6 in rev-vdW-DF2. HSE06's value rests on elemental Mo, and a hybrid is poorly suited to a metal with partly filled d bands.", "r²SCAN": {"program": "VASP, shifted towards our DFT code", "charge": 6, "energy_eV": -1.6}, "HSE06": {"program": "our DFT code", "charge": 4, "energy_eV": -1.59, "by_charge_with_fermi_level_at_valence_band_top_eV": {"+6": -15.82, "+4": -11.09, "+3": -8.44, "+2": -5.0, "+1": -1.52, "0": 2.24}}, "rev-vdW-DF2": {"program": "VASP, shifted towards our DFT code", "charge": 6, "energy_eV": -1.4}, "agreement": {"on_the_sign": "they agree", "spread_eV": 0.2, "spread_as_percent_of_the_mean_size": 13}}, "explaining_quantities": {"about": "These are for the first supercell, and the charges that came out stable, except those whose energy is only an estimate. Each functional relaxes from the last one's structure, and stops once it's predicted to gain under 8 meV more (16 in r²SCAN, after its first step), so distances may be a few hundredths of an Å off its own minimum, or still the last one's. One k-point can split bonds that should be equal, by as much as 6% for a soft centre in a narrow gap, and so a splitting of that size doesn't show a real distortion. A guest's move off its site may be false too. Orbitals are Kohn–Sham ones at the supercell's one k-point, which misses the band edges, and count from that functional's own valence-band top with no correction for the cell's charge, so they aren't transition levels. The nearest atoms needn't all be bonded.", "host_band_edges_on_r²SCAN's_structure_with_the_mean_potentials_aligned": {"r²SCAN": {"valence_band_top_eV": 0.0, "conduction_band_bottom_eV": 3.63}, "HSE06": {"valence_band_top_eV": -0.72, "conduction_band_bottom_eV": 4.02}}, "host_static_permittivity_in_r²SCAN_principal_values": [20.1, 29.1, 47.3], "r²SCAN": {"moments_and_shares": "within VASP's atomic spheres", "by_charge": {"+6": {"no_atom_moved_in_this_functional": true, "nearest_atoms_Å": {"O": [1.74, 1.81, 1.85, 2.05, 2.08]}, "largest_move_of_a_host_atom_Å": 3.35, "the_cell's_moment_μB": 0, "highest_filled_orbital": {"eV": -0.1, "percent_on_the_guest": 0}, "lowest_empty_orbital": {"eV": 2.9, "percent_on_the_guest": 62}}, "+4": {"nearest_atoms_Å": {"O": [1.9, 1.96, 1.98, 2.02, 2.09, 2.16]}, "largest_move_of_a_host_atom_Å": 0.27, "the_cell's_moment_μB": 2, "moment_on_the_guest_μB": 1.52, "highest_filled_orbital": {"eV": 1.79, "percent_on_the_guest": 67}, "lowest_empty_orbital": {"eV": 2.76, "percent_on_the_guest": 67}}, "+3": {"nearest_atoms_Å": {"O": [2.04, 2.04, 2.05, 2.05, 2.1, 2.12]}, "largest_move_of_a_host_atom_Å": 0.22, "the_cell's_moment_μB": 3, "moment_on_the_guest_μB": 2.17, "highest_filled_orbital": {"eV": 2.01, "percent_on_the_guest": 69}, "lowest_empty_orbital": {"eV": 3.28, "percent_on_the_guest": 28}}, "+2": {"nearest_atoms_Å": {"O": [2.06, 2.07, 2.07, 2.08, 2.13, 2.13]}, "largest_move_of_a_host_atom_Å": 0.17, "the_cell's_moment_μB": 2, "moment_on_the_guest_μB": 1.54, "highest_filled_orbital": {"eV": 2.25, "percent_on_the_guest": 45}, "lowest_empty_orbital": {"eV": 3.24, "percent_on_the_guest": 37}}, "+1": {"nearest_atoms_Å": {"O": [2.05, 2.1, 2.11, 2.12, 2.14, 2.14]}, "largest_move_of_a_host_atom_Å": 0.15, "the_cell's_moment_μB": 1, "moment_on_the_guest_μB": 0.8, "highest_filled_orbital": {"eV": 2.3, "percent_on_the_guest": 52}, "lowest_empty_orbital": {"eV": 3.39, "percent_on_the_guest": 34}}, "0": {"nearest_atoms_Å": {"O": [2.08, 2.12, 2.14, 2.14, 2.17, 2.18]}, "largest_move_of_a_host_atom_Å": 0.22, "the_cell's_moment_μB": 0, "highest_filled_orbital": {"eV": 2.47, "percent_on_the_guest": 53}, "lowest_empty_orbital": {"eV": 3.74, "percent_on_the_guest": 1}}}}, "HSE06": {"moments_and_shares": "Hirshfeld's and Voronoi's, in our DFT code", "by_charge": {"+6": {"nearest_atoms_Å": {"O": [1.72, 1.79, 1.83, 2.05, 2.08]}, "largest_move_of_a_host_atom_Å": 3.35, "the_cell's_moment_μB": 0, "highest_filled_orbital": {"eV": -0.1, "percent_on_the_guest": 0}, "lowest_empty_orbital": {"eV": 4.11, "percent_on_the_guest": 48}}, "+4": {"nearest_atoms_Å": {"O": [1.89, 1.94, 1.98, 2.03, 2.06, 2.15]}, "largest_move_of_a_host_atom_Å": 0.26, "the_cell's_moment_μB": 2, "moment_on_the_guest_μB": 1.47, "highest_filled_orbital": {"eV": 1.79, "percent_on_the_guest": 56}, "lowest_empty_orbital": {"eV": 4.08, "percent_on_the_guest": 52}}, "+3": {"nearest_atoms_Å": {"O": [2.04, 2.04, 2.04, 2.05, 2.09, 2.12]}, "largest_move_of_a_host_atom_Å": 0.22, "the_cell's_moment_μB": 3, "moment_on_the_guest_μB": 2.13, "highest_filled_orbital": {"eV": 2.05, "percent_on_the_guest": 59}, "lowest_empty_orbital": {"eV": 4.46, "percent_on_the_guest": 18}}, "+2": {"nearest_atoms_Å": {"O": [2.07, 2.07, 2.08, 2.09, 2.12, 2.13]}, "largest_move_of_a_host_atom_Å": 0.17, "the_cell's_moment_μB": 2, "moment_on_the_guest_μB": 1.5, "highest_filled_orbital": {"eV": 2.64, "percent_on_the_guest": 39}, "lowest_empty_orbital": {"eV": 4.42, "percent_on_the_guest": 24}}, "+1": {"nearest_atoms_Å": {"O": [2.05, 2.1, 2.11, 2.13, 2.13, 2.14]}, "largest_move_of_a_host_atom_Å": 0.14, "the_cell's_moment_μB": 1, "moment_on_the_guest_μB": 0.77, "highest_filled_orbital": {"eV": 2.67, "percent_on_the_guest": 43}, "lowest_empty_orbital": {"eV": 4.55, "percent_on_the_guest": 20}}, "0": {"nearest_atoms_Å": {"O": [2.09, 2.11, 2.14, 2.15, 2.17, 2.18], "Ta": [2.61]}, "largest_move_of_a_host_atom_Å": 0.21, "the_cell's_moment_μB": 0, "highest_filled_orbital": {"eV": 2.88, "percent_on_the_guest": 44}, "lowest_empty_orbital": {"eV": 4.88, "percent_on_the_guest": 1}}}}, "DD-RSH-CAM": {"moments_and_shares": "Hirshfeld's and Voronoi's, in our DFT code", "by_charge": {"+6": {"nearest_atoms_Å": {"O": [1.71, 1.78, 1.82, 2.06, 2.07]}, "largest_move_of_a_host_atom_Å": 3.35, "the_cell's_moment_μB": 0, "highest_filled_orbital": {"eV": -0.1, "percent_on_the_guest": 0}, "lowest_empty_orbital": {"eV": 5.03, "percent_on_the_guest": 48}}, "+4": {"nearest_atoms_Å": {"O": [1.89, 1.92, 1.98, 2.04, 2.05, 2.15]}, "largest_move_of_a_host_atom_Å": 0.27, "the_cell's_moment_μB": 2, "moment_on_the_guest_μB": 1.53, "highest_filled_orbital": {"eV": 1.72, "percent_on_the_guest": 57}, "lowest_empty_orbital": {"eV": 5.03, "percent_on_the_guest": 50}}, "+3": {"nearest_atoms_Å": {"O": [2.02, 2.05, 2.05, 2.06, 2.07, 2.11]}, "largest_move_of_a_host_atom_Å": 0.23, "the_cell's_moment_μB": 3, "moment_on_the_guest_μB": 2.23, "highest_filled_orbital": {"eV": 2.08, "percent_on_the_guest": 59}, "lowest_empty_orbital": {"eV": 5.49, "percent_on_the_guest": 12}}, "+2": {"nearest_atoms_Å": {"O": [2.06, 2.08, 2.08, 2.1, 2.11, 2.12]}, "largest_move_of_a_host_atom_Å": 0.18, "the_cell's_moment_μB": 2, "moment_on_the_guest_μB": 1.62, "highest_filled_orbital": {"eV": 3.12, "percent_on_the_guest": 37}, "lowest_empty_orbital": {"eV": 5.48, "percent_on_the_guest": 16}}, "+1": {"nearest_atoms_Å": {"O": [2.06, 2.09, 2.12, 2.12, 2.13, 2.15]}, "largest_move_of_a_host_atom_Å": 0.15, "the_cell's_moment_μB": 1, "moment_on_the_guest_μB": 0.89, "highest_filled_orbital": {"eV": 3.12, "percent_on_the_guest": 42}, "lowest_empty_orbital": {"eV": 5.55, "percent_on_the_guest": 14}}, "0": {"nearest_atoms_Å": {"O": [2.1, 2.1, 2.13, 2.16, 2.17, 2.18], "Ta": [2.6]}, "largest_move_of_a_host_atom_Å": 0.2, "the_cell's_moment_μB": 0, "highest_filled_orbital": {"eV": 3.17, "percent_on_the_guest": 46}, "lowest_empty_orbital": {"eV": 5.77, "percent_on_the_guest": 1}}}}}, "structure": {"host": {"relaxed_in": "r²SCAN", "relaxed_by": "our DFT code", "cell": {"a": 12.823, "b": 4.867, "c": 5.535, "beta": 103.8}, "sites": [["Ta", "8f", 0.1403, 0.2463, 0.2657], ["O", "4e", 0, 0.1033, 0.25], ["O", "8f", 0.1103, 0.4453, 0.9752], ["O", "8f", 0.2049, 0.0705, 0.6276]], "starting_structure": "a calculated one from the Open Quantum Materials Database"}, "defect_in_r²SCAN": {"supercell_vectors_Å": [[6.411, -7.301, 0.028], [-7.755, -2.434, 5.341], [-5.068, -7.301, -5.397]], "the_16_nearest_atoms_from_the_guest_by_charge_Å": {"+6": [["O", 0.04, 1.03, 1.4], ["O", -0.91, -1.41, 0.67], ["O", 1.77, -0.52, 0.03], ["O", -1.69, 0.99, -0.62], ["O", -0.23, -0.69, -1.95], ["O", 0.77, 1.74, -1.11], ["Ta", -2.14, 0.13, -2.48], ["O", 1.14, -1.59, 2.73], ["O", -2.76, -1.39, -1.46], ["Ta", 2.42, 2.44, -0.49], ["O", 2.85, 1.65, 1.19], ["O", 0.78, -3.23, -1.13], ["O", -2.42, 1.69, 2.0], ["O", -0.91, 3.41, 0.69], ["Ta", 0.8, -2.27, -2.7], ["Ta", -0.6, -2.38, 2.67]], "+4": [["O", -1.65, -0.79, -0.53], ["O", 1.15, -1.39, -0.77], ["O", -0.56, 1.76, 0.73], ["O", 0.45, -0.79, 1.8], ["O", 0.06, 0.71, -1.96], ["O", 1.96, 0.92, 0.05], ["Ta", 2.01, 0.12, -2.09], ["Ta", 1.21, -2.55, 0.85], ["Ta", -1.82, 0.17, -2.37], ["Ta", 1.28, 2.74, 0.84], ["O", -0.6, -3.04, 0.65], ["O", -2.7, 1.66, -1.41], ["O", -2.39, -1.37, 2.11], ["Ta", -2.44, -2.42, 0.6], ["O", 1.52, 1.71, 2.71], ["Ta", 0.53, 0.17, 3.5]], "+3": [["O", -0.72, 1.78, 0.69], ["O", 0.37, -0.89, 1.79], ["O", 1.07, -1.52, -0.85], ["O", -1.78, -0.86, -0.55], ["O", -0.02, 0.66, -1.99], ["O", 1.95, 0.84, 0.01], ["Ta", 1.91, 0.01, -2.11], ["Ta", 1.1, -2.59, 0.77], ["Ta", 1.14, 2.63, 0.79], ["Ta", -1.89, 0.06, -2.3], ["O", -0.71, -3.13, 0.62], ["O", 1.41, 1.61, 2.67], ["Ta", 0.42, 0.08, 3.47], ["O", 2.88, -1.54, 1.29], ["O", -2.81, 1.59, -1.45], ["O", -2.48, -1.45, 2.09]], "+2": [["O", -1.83, -0.85, -0.41], ["O", -0.79, 1.74, 0.78], ["O", 1.06, -1.59, -0.81], ["O", 0.28, -0.84, 1.88], ["O", -0.1, 0.74, -1.99], ["O", 1.94, 0.86, 0.14], ["Ta", 1.8, 0.01, -1.93], ["Ta", 1.03, -2.52, 0.88], ["Ta", -1.93, 0.08, -2.15], ["Ta", 1.06, 2.6, 0.9], ["O", -0.77, -3.11, 0.74], ["O", 1.34, 1.61, 2.79], ["O", 2.81, -1.52, 1.41], ["O", -2.89, 1.6, -1.32], ["Ta", 0.34, 0.09, 3.58], ["O", 1.01, 3.39, -0.76]], "+1": [["O", 0.92, 1.65, -0.78], ["O", -0.3, -0.94, -1.86], ["O", -1.03, -1.67, 0.77], ["O", 1.85, -0.99, 0.37], ["O", 0.07, 0.67, 2.03], ["O", -2.02, 0.7, -0.14], ["Ta", -1.8, -0.07, 1.91], ["Ta", -0.99, 2.36, -0.83], ["Ta", 1.9, 0.0, 2.06], ["Ta", -1.04, -2.65, -0.87], ["O", 0.77, -3.24, -0.77], ["O", -1.33, 1.49, -2.78], ["O", -1.02, 3.27, 0.77], ["O", 2.92, 1.51, 1.3], ["O", -2.82, -1.66, -1.41], ["Ta", -0.34, -0.05, -3.57]], "0": [["O", -0.96, 1.7, 0.72], ["O", 0.97, -1.64, -0.93], ["O", -1.89, -0.93, -0.37], ["O", 2.02, 0.72, 0.12], ["O", 0.25, -0.92, 1.95], ["O", -0.09, 0.76, -2.04], ["Ta", 1.76, -0.03, -1.93], ["Ta", 0.94, 2.35, 0.82], ["Ta", 0.92, -2.45, 0.83], ["Ta", -1.89, 0.02, -2.07], ["O", -0.83, -3.2, 0.73], ["O", 1.32, 1.55, 2.79], ["O", 2.78, -1.59, 1.38], ["O", 0.99, 3.3, -0.78], ["O", -2.94, 1.54, -1.34], ["Ta", 0.28, 0.06, 3.58]]}}}, "notes": {"on all the methods": ["Charges from +6 to 0 were calculated, in a supercell of 70 atoms whose images lie 9.7 Å apart. There, at one mean-value k-point, away from Γ, VASP relaxed 132 defect structures with PBEsol, and then, with r²SCAN, the best at each charge that the defect held. A relaxation stops, often at its first step in the second functional, once it is predicted to gain under 4 meV more in the first or 8 meV in the second (16 after its first step), and that gain is counted. One that runs out of steps may have up to 50 meV left. The size correction (after Kumagai and Oba) uses a static permittivity of 20 to 47 by axis. Of the structures in PBEsol, 84 began from random places, at charges of +6, +5, +4, +3, +2, +1 and 0, and one of these came to no usable end. Where PBEsol left other forms near the best there, the lowest few were relaxed in r²SCAN too. That stage found no clearly lower state that is counted. After all that, one more structure was supplied, since other runs of ours suggested a lower state or a further stable charge. At +6 there was one that we had reached by relaxations, at this charge or others, from a starting structure with the guest in a host atom's place and that atom beside it. That one was relaxed in r²SCAN in the first supercell and, if it was sound there, in the larger one, which decides. That lowered r²SCAN's own state by 0.59 eV at +6. Each form that we had reached so was also tried in PBEsol at any nearby charge where it seemed promising, and only the best were supplied.", "But for what was supplied, only its likeliest places and some random ones were calculated, so a lower one may have been missed.", "A guest that takes a host atom's site, and leaves that atom between the others, can count as this defect too, but the search often misses such forms. The values aren't compared with those of the two as separate defects, which may cost less.", "At a charge of +6 it has in effect taken one Ta's site in the first supercell, so the atom without a site is the host's.", "Only the nearest neighbours are listed, so longer bonds may be left out.", "Every value leaves out spin–orbit coupling, which in r²SCAN narrows the host's gap by 0.03 eV (1%).", "The host was relaxed with its symmetry kept. On a coarser k-mesh that both codes took, VASP's gap with the supercell's PAW files differs from our DFT code's in HSE06 by −0.093 eV (−2.0%), and in DD-RSH-CAM by −0.162 eV (−2.9%). The conduction-band bottom is set by our DFT code's gap, so depths below it from VASP's cells would change by as much against VASP's own.", "DD-RSH-CAM's share of exact exchange comes from the electronic permittivity in r²SCAN, and wasn't made self-consistent. Fitted to the screening in the random-phase approximation on r²SCAN's bands, its inverse range is 1.43 Å⁻¹.", "The search can still miss a lower structure. In 91 settled defects of a random sample, twelve further random starting structures at each charge that they held lowered the least energy at some Fermi level by over 0.1 eV in 11, in r²SCAN's first supercell. The median of those falls was 0.4 eV (17% of the gap), and the largest 1.9 eV. Counting unstable charges too, 27 of 424 states fell by over 0.1 eV. This record's values include no such further random structures.", "To scale any error here, 0.1 eV is 2.1% of this crystal's gap in HSE06. The tests and other runs of ours that the methods' notes cite mostly used earlier builds of the programs."], "on r²SCAN": ["Aligned by the mean electrostatic potential, HSE06's valence-band top lies 0.72 eV below r²SCAN's, and its conduction-band bottom 0.39 eV above r²SCAN's, whose gap is 3.63 eV with the supercell's settings. Unless it is said below, a deep level stays put while those edges move, so its depth changes by that edge's shift.", "With r²SCAN, VASP also relaxed the states that are stable or nearly so in a larger supercell, of 168 atoms whose images lie 12.8 Å apart, and corrected them likewise. That changed their energies by +0.79 eV at +6, +0.40 eV at +5, +0.20 eV at +4, +0.09 eV at +3, +0.04 eV at +2, +0.05 eV at +1 and +0.05 eV at 0. The results include those changes, while the structures are the first cell's. Any other charge takes the change of the nearest one that was repeated. Counting from the valence-band top, the first cell alone gave (+6/+3) at 2.75 eV; (+3/+1) at 3.34 eV; (+1/0) at 3.63 eV. A still larger cell might move (+6/+4), (+4/+3) and the formation energy by up to as much again, either way.", "The level (+6/+4) takes more than one electron at once (negative U), and there the charge +5 lies 0.13 eV higher.", "At a charge of +4, with two unpaired electrons and 82% of the atoms' spin on one Mo, it has 6 O at 1.90 to 2.16 Å. At a charge of +3, with three unpaired electrons and 79% of the atoms' spin on one Mo, it has 6 O at 2.04 to 2.12 Å. At a charge of +2, with two unpaired electrons and 77% of the atoms' spin on one Mo, it has 6 O at 2.06 to 2.13 Å. At a charge of +6, it has 5 O at 1.74 to 2.08 Å, and one Ta atom has moved 3.3 Å away from it. At a charge of +1, with one unpaired electron and 75% of the atoms' spin on one Mo, it has 6 O at 2.05 to 2.14 Å.", "At a charge of +5 the defect can capture an electron from the conduction-band bottom, which frees 2.42 eV. That relaxation includes its change of +0.08 eV from the first supercell to the larger one in r²SCAN, since that cell changed the two charges' energies unequally. Of the first supercell's 0.93 eV, 0.19 eV is the correction for the cell's size, mostly for the ions' polarisation beyond it. The motion and its forces are only those within the cell. By the forces that set off that motion, the phonons' mean energy is 69 meV, and so the Huang–Rhys factor is 15. That makes the band 0.62 eV wide at half its height in the cold, and 0.66 eV at 300 K. The two states' parabolas cross 0.49 eV up, which is the classical barrier to capture without light. Any error in HSE06's gap passes into these energies. This capture is at the level (+5/+4), 2.32 eV above the valence-band top and 2.42 eV below the conduction-band bottom. That isn't among the levels above, since the state at a charge of +5 misses being stable by 0.13 eV where it comes nearest. In that state, with one unpaired electron and 78% of the atoms' spin on one Mo, it has 6 O at 1.80 to 2.12 Å. Stiff modes rule the phonons' mean energy, so the Huang–Rhys factor is a lower bound. This isn't the light of a transition within Mo's own d or f shells, which wasn't calculated. In our tests of an earlier version of this method in GaN, emission peaks were 0.15 to 0.9 eV too low, or 4 to 26% of its gap.", "Where Mo has a partly filled d or f shell, its levels are less sure, since r²SCAN misplaces such a shell. No run was made at a negative charge, since the search stops where PBEsol shows no level of the defect's own for more electrons, so such a state isn't ruled out. At a charge of +6 the correction for the cell's size is 2.8 eV. It takes the charge as a point, and hasn't been tested here at so high a charge, so what rests on that state is less sure than usual.", "With the Fermi level less than 2.76 eV above the valence-band top its energy is below zero, so it would form until it had pushed the Fermi level back.", "The size correction reaches 2.8 eV in the first supercell, so the energy at a charge of +6, +5 and +4 is less sure. The charge +2 is stable by only 0.03 eV, which is within this method's error, so it may not be stable at all. Its structure at a charge of 0 isn't described here, and may differ by bonds that are broken or made. In such a compound of Ta, HSE06's gap may be too wide as well as too narrow, and the levels' depths err with it. The edges' error also passes into the formation energies of charged states, and of those with a shallow or localised carrier.", "The chemical potentials rest on energies at 0 K in r²SCAN, by our DFT code, of the elements, the host and any competing phases, each relaxed within its symmetry and searched for lower magnetic states in small cells. Those phases were picked from lists of known and predicted crystals by earlier calculations and learned potentials' estimates, so one may have been missed. Unmeasured cells that seem to be only the host with a little of the guest weren't counted."], "on HSE06": ["Our DFT code then relaxed the perfect cell and nine of the defect's structures in HSE06, on the same lattice. The perfect cell's atoms moved by up to 0.04 Å, which gained 0.10 eV, and the defect's structures were given the same moves beforehand. The valence-band top and the gap of 4.75 eV are HSE06's by our DFT code for the crystal's own cell, whose atoms were relaxed likewise, but on a k-mesh and with its symmetry kept. That widened the gap by 0.01 eV.", "At each structure's end our DFT code searched for a lower electronic state, with the net spin free. The atoms were held in that search, so it can miss a state that is lower only once they have moved. For the states that count it found none more than 0.03 eV lower.", "Last, this hybrid relaxed the defect straight from each supplied structure. At +6 that gave the state that counts, whose gain on relaxing is from there.", "With r²SCAN, VASP also relaxed the states that are stable or nearly so in a larger supercell, of 168 atoms whose images lie 12.8 Å apart, and corrected them likewise. That changed their energies by +0.79 eV at +6, +0.40 eV at +5, +0.20 eV at +4, +0.09 eV at +3, +0.04 eV at +2, +0.05 eV at +1 and +0.05 eV at 0. HSE06 wasn't run in that cell, and its energies at those charges are given the same changes. A still larger cell might move a level by up to as much again, either way. Any other charge takes the change of the nearest one that was repeated.", "As the Fermi level rises through the gap, the defect's charge goes from +6 to +4, then +3, then +2, then +1, then 0. (+6/+4) lies 2.37 eV above the valence-band top and 2.38 eV below the conduction-band bottom. It takes more than one electron at once (negative U), and there the charge +5 lies 0.13 eV higher. (+4/+3) lies 2.65 eV above the valence-band top and 2.10 eV below the conduction-band bottom. (+3/+2) lies 3.44 eV above the valence-band top and 1.31 eV below the conduction-band bottom. (+2/+1) lies 3.48 eV above the valence-band top and 1.27 eV below the conduction-band bottom. (+1/0) lies 3.76 eV above the valence-band top and 0.99 eV below the conduction-band bottom. No negative state was found to be stable in the gap.", "Counting from the valence-band top, the study from r²SCAN's energies, in HSE06's gap of 4.74 eV on r²SCAN's structure, has (+6/+4) at 2.45 eV; (+4/+3) at 2.64 eV; (+3/+2) at 3.29 eV; (+2/+1) at 3.35 eV; (+1/0) at 3.63 eV.", "At a charge of +4, with two unpaired electrons and 74% of the atoms' spin on one Mo, it has 6 O at 1.89 to 2.15 Å. At a charge of +3, with three unpaired electrons and 71% of the atoms' spin on one Mo, it has 6 O at 2.04 to 2.12 Å. At a charge of +6, it has 5 O at 1.72 to 2.08 Å, and one Ta atom has moved 3.4 Å away from it. At a charge of +2, with two unpaired electrons and 71% of the atoms' spin on one Mo, it has 6 O at 2.07 to 2.13 Å. At a charge of +1, with one unpaired electron and 71% of the atoms' spin on one Mo, it has 6 O at 2.05 to 2.14 Å.", "The defect's own relaxation in HSE06 gained 0.07 eV at +6, 0.08 eV at +5, 0.05 eV at +4, 0.03 eV at +3, 0.02 eV at +2, 0.02 eV at +1 and 0.02 eV at 0.", "The following capture's numbers are only for information, and aren't settled, since one of its two states isn't counted as stable. At a charge of +5 the defect can capture a hole from the valence-band top, which frees 2.50 eV. The atoms then rearrange, by 52.0 amu^½ Å in mass-weighted distance, and give 1.77 eV to phonons, so the emission peaks at 0.73 eV. That relaxation includes its change of −0.30 eV from the first supercell to the larger one in r²SCAN, since that cell changed the two charges' energies unequally. Of the first supercell's 2.07 eV, 1.13 eV is the correction for the cell's size, mostly for the ions' polarisation beyond it. The motion and its forces are only those within the cell. An atom moves by 1.5 Å or more, even to the nearest copy of the final structure. Any error in HSE06's gap passes into these energies. So this capture's relaxation may include a step from one well to another, which one pair of parabolas doesn't describe, and no phonon energy, Huang–Rhys factor, barrier or width is given. The two charges' structures weren't found in matching places and orientations, and copies that are alike in the crystal can differ in energy in this supercell at its one k-point. So the final state was relaxed again from its copy nearest the initial structure, and ended 0.22 eV higher. The relaxation above is to the state as first found, and is unsure by at least that difference, which is 12% of it. This capture is at the level (+6/+5), 2.50 eV above the valence-band top and 2.25 eV below the conduction-band bottom. That isn't among the levels above, since the state at a charge of +5 misses being stable by 0.13 eV where it comes nearest. In that state, with one unpaired electron and 72% of the atoms' spin on one Mo, it has 6 O at 1.79 to 2.11 Å. The guest has a host atom's site at a charge of +6 but not at +5, so the zero-phonon line and any relaxation energy include that rearrangement, which a capture may not bring about.", "Where Mo has a partly filled d or f shell, its levels are less sure, since its starting structures and spins come mostly from semilocal functionals, and a hybrid too can misplace such a shell. No run was made at a negative charge, since the search stops where PBEsol shows no level of the defect's own for more electrons, so such a state isn't ruled out. At a charge of +6 the correction for the cell's size is 0.8 eV. It takes the charge as a point, and hasn't been tested here at so high a charge, so what rests on that state is less sure than usual.", "The charge +2 is stable by only 0.02 eV, which is within this method's error, so it may not be stable at all. In such a compound of Ta, HSE06's gap may be too wide as well as too narrow, and the levels' depths err with it."], "on DD-RSH-CAM": ["Our DFT code then relaxed the perfect cell and nine of the defect's structures in DD-RSH-CAM, on the same lattice. The perfect cell's atoms moved by up to 0.07 Å, which gained 0.39 eV, and the defect's structures were given the same moves beforehand. The valence-band top and the gap of 5.64 eV are DD-RSH-CAM's by our DFT code for the crystal's own cell, whose atoms were relaxed likewise, but on a k-mesh and with its symmetry kept. That widened the gap by 0.02 eV. DD-RSH-CAM's share of exact exchange falls from 100% at short range to 19% at long range, which is the inverse of the crystal's electronic permittivity, and is half way between at 0.3 Å. Where a band edge is made of d levels whose shell isn't full, DD-RSH-CAM's gap can be far too wide: by 1 to 3 eV in the monoxides from MnO to NiO (Liu et al., 2020, J. Phys.: Condens. Matter 32, 015502). In our tests it is 0.7 eV too wide in TiO₂, whose shell is empty, and in LiCoO₂, whose cobalt has no moment, it is 6.5 eV where HSE06 gives 4.2.", "At each structure's end our DFT code searched for a lower electronic state, with the net spin free. The atoms were held in that search, so it can miss a state that is lower only once they have moved. For the states that count it found none more than 0.03 eV lower.", "Last, this hybrid relaxed the defect straight from each supplied structure. At +6 that gave the state that counts, whose gain on relaxing is from there.", "With r²SCAN, VASP also relaxed the states that are stable or nearly so in a larger supercell, of 168 atoms whose images lie 12.8 Å apart, and corrected them likewise. That changed their energies by +0.79 eV at +6, +0.40 eV at +5, +0.20 eV at +4, +0.09 eV at +3, +0.04 eV at +2, +0.05 eV at +1 and +0.05 eV at 0. DD-RSH-CAM wasn't run in that cell, and its energies at those charges are given the same changes. A still larger cell might move a level by up to as much again, either way. Any other charge takes the change of the nearest one that was repeated.", "As the Fermi level rises through the gap, the defect's charge goes from +6 to +4, then +3, then +2, then +1, then 0. (+6/+4) lies 2.78 eV above the valence-band top and 2.87 eV below the conduction-band bottom. No negative state was found to be stable in the gap.", "Counting from the valence-band top, the study from r²SCAN's energies, in HSE06's gap of 4.7 eV, has (+6/+4) at 2.45 eV; (+4/+3) at 2.64 eV; (+3/+2) at 3.29 eV; (+2/+1) at 3.35 eV; (+1/0) at 3.63 eV. That puts (+6/+4) 2.29 eV, (+4/+3) 2.10 eV, (+3/+2) 1.45 eV, (+2/+1) 1.39 eV and (+1/0) 1.11 eV below HSE06's conduction-band bottom.", "At a charge of +4, with two unpaired electrons and 76% of the atoms' spin on one Mo, it has 6 O at 1.89 to 2.15 Å. At a charge of +3, with three unpaired electrons and 74% of the atoms' spin on one Mo, it has 6 O at 2.02 to 2.11 Å. At a charge of +6, it has 5 O at 1.71 to 2.07 Å, and one Ta atom has moved 3.4 Å away from it. At a charge of +2, with two unpaired electrons and 74% of the atoms' spin on one Mo, it has 6 O at 2.06 to 2.12 Å. At a charge of +1, with one unpaired electron and 69% of the atoms' spin on one Mo, it has 6 O at 2.06 to 2.15 Å.", "The defect's own relaxation in DD-RSH-CAM gained 0.24 eV at +6, 0.26 eV at +5, 0.15 eV at +4, 0.07 eV at +3, 0.06 eV at +2, 0.05 eV at +1 and 0.05 eV at 0.", "The following capture's numbers are only for information, and aren't settled, since one of its two states isn't counted as stable. At a charge of +5 the defect can capture a hole from the valence-band top, which frees 2.92 eV. The atoms then rearrange, by 51.9 amu^½ Å in mass-weighted distance, and give 1.97 eV to phonons, so the emission peaks at 0.95 eV. That relaxation includes its change of −0.30 eV from the first supercell to the larger one in r²SCAN, since that cell changed the two charges' energies unequally. Of the first supercell's 2.27 eV, 1.21 eV is the correction for the cell's size, mostly for the ions' polarisation beyond it. The motion and its forces are only those within the cell. An atom moves by 1.5 Å or more, even to the nearest copy of the final structure. Any error in DD-RSH-CAM's gap passes into these energies. So this capture's relaxation may include a step from one well to another, which one pair of parabolas doesn't describe, and no phonon energy, Huang–Rhys factor, barrier or width is given. The two charges' structures weren't found in matching places and orientations, and copies that are alike in the crystal can differ in energy in this supercell at its one k-point. So the final state was relaxed again from its copy nearest the initial structure, and ended 0.22 eV higher. The relaxation above is to the state as first found, and is unsure by at least that difference, which is 11% of it. This capture is at the level (+6/+5), 2.92 eV above the valence-band top and 2.72 eV below the conduction-band bottom. That isn't among the levels above, since the state at a charge of +5 misses being stable by 0.14 eV where it comes nearest. In that state, with one unpaired electron and 74% of the atoms' spin on one Mo, it has 6 O at 1.78 to 2.11 Å. The guest has a host atom's site at a charge of +6 but not at +5, so the zero-phonon line and any relaxation energy include that rearrangement, which a capture may not bring about.", "Where Mo has a partly filled d or f shell, its levels are less sure, since its starting structures and spins come mostly from semilocal functionals, and a hybrid too can misplace such a shell. No run was made at a negative charge, since the search stops where PBEsol shows no level of the defect's own for more electrons, so such a state isn't ruled out. At a charge of +6 the correction for the cell's size is 0.8 eV. It takes the charge as a point, and hasn't been tested here at so high a charge, so what rests on that state is less sure than usual.", "The charge +2 is stable by only 0.01 eV, which is within this method's error, so it may not be stable at all."]}, "run_times": ["HSE06 single point, with a search for lower states, in our DFT code (70 atoms): 444 s on 8 vCPUs (AMD EPYC).", "HSE06 relaxation, with a search for lower states, in our DFT code (70 atoms): 16 s on one H200.", "HSE06 band edges of the host in our DFT code (14 atoms): 24 s on 16 vCPUs (AMD EPYC).", "HSE06 relaxation of the host's own cell in our DFT code (14 atoms): 191 s on 8 vCPUs (Intel Xeon).", "HSE06 band edges of the host in our DFT code (14 atoms): 157 s on 8 vCPUs (Intel Xeon).", "HSE06 relaxation, with a search for lower states, in our DFT code, 8 runs (71 atoms): 900 to 5,327 s each on 8 vCPUs (AMD EPYC, Intel Xeon).", "DD-RSH-CAM single point, with a search for lower states, in our DFT code (70 atoms): 620 s on 8 vCPUs (AMD EPYC).", "DD-RSH-CAM relaxation, with a search for lower states, in our DFT code, 9 runs (70 to 71 atoms): 625 to 5,164 s each on 8 vCPUs (AMD EPYC, Intel Xeon).", "DD-RSH-CAM band edges of the host in our DFT code (14 atoms): 86 s on 16 vCPUs (AMD EPYC).", "DD-RSH-CAM relaxation of the host's own cell in our DFT code (14 atoms): 487 s on 8 vCPUs (Intel Xeon).", "DD-RSH-CAM band edges of the host in our DFT code (14 atoms): 159 s on 8 vCPUs (AMD EPYC).", "HSE06 relaxation, with a search for lower states, in our DFT code, 2 runs (71 atoms): 19 to 25 s each on one H100.", "HSE06 single point, with a search for lower states, in our DFT code (71 atoms): 12 s on one H100.", "DD-RSH-CAM relaxation, with a search for lower states, in our DFT code, 2 runs (71 atoms): 31 to 36 s each on one H100.", "DD-RSH-CAM single point, with a search for lower states, in our DFT code (71 atoms): 14 s on one H100.", "HSE06 single point of a reference in our DFT code (1 atoms): 21 s on 8 vCPUs (AMD EPYC).", "r²SCAN single point, with a search for lower states, in our DFT code, 7 runs (70 to 71 atoms): 41 to 154 s each on 8 vCPUs (AMD EPYC, Intel Xeon).", "r²SCAN single point of a reference in our DFT code (1 atoms): 4 s on 8 vCPUs (AMD EPYC).", "G₀W₀ of the host in our DFT code (14 atoms): 18 s on 16 vCPUs (AMD EPYC).", "G₀W₀ of a doped supercell in our DFT code (71 atoms): 165 s on 16 vCPUs (Intel Xeon)."]}